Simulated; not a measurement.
{"step": "Ga–H → bare Ga + H in a nearby bond", "site": "a dangling bond on Ga, backed by two As and one O", "place": "0.5 Å into the In₀.₅Ga₀.₅As from interface 1, the upper cation-terminated (001) face of In₀.₅Ga₀.₅As under Al₂O₃", "stack": "Al₂O₃ on cation-terminated In₀.₅Ga₀.₅As(001)", "series": ["H that leaves one passivated site, to end in a nearby bond (at H114, a dangling bond on Ga, backed by two As and one O) in a stack of Al₂O₃ on cation-terminated In₀.₅Ga₀.₅As(001), by the charge", "the step X–H → bare X + H in a nearby bond (X is the site's own atom), at the dangling bonds in a stack of Al₂O₃ on cation-terminated In₀.₅Ga₀.₅As(001)"], "model": "The clean cell has 262 atoms and is 11.8 × 11.7 Å in the plane. It repeats 19 Å of In₀.₅Ga₀.₅As and 13 Å of amorphous Al₂O₃, with no vacuum. The cell is a periodic stack of 19 Å of In₀.₅Ga₀.₅As(001), at its own r²SCAN lattice in the plane, and 13 Å of amorphous Al₂O₃, of about 3.2 g/cm³. The alloy is ordered, with In and Ga in alternate planes that are normal to the interface. The channel's two faces have 19 In–O, 14 Ga–O and 2 Ga–H bonds. The film has just enough oxygen to close every shell. The learned potentials NEP89 and PET-MAD melted the film and cooled it over about 140 ps, with restraints that kept the faces' chosen bonds, the layers and a small dipole, and kept it from crystallising. It was chosen from several such quenches for a clean gap and a weak field in the channel, in r²SCAN. r²SCAN made and undid 12 defects in it, to let it settle, and relaxed its atoms and its period. A real interface has many local structures, and this is only one model. The disorder of so small a cell leaves a built-in field of about 0.5 V/nm in the film, in HSE06, which shifts its levels with depth.", "method": "Plane-wave PAW DFT in our DFT code, with waves that fade out about a cutoff of 510 eV and end at 561, the one k-point (¼, ¼, ¼) and 0.01 eV of Gaussian smearing. A model of springs sketched routes for this step, with its possible partners and the sides from which they meet. A learned potential followed those, and proposed 4 routes. The meta-GGA r²SCAN took a single point at each one's top, and relaxed the ends of each, with all atoms free in a fixed lattice. It ran a climbing-image nudged elastic band of five inner images on 1 of them. The screened hybrid HSE06 then relaxed that route's ends and band again. The values in the double range-separated hybrid HISS are single points on HSE06's structures. The values in the GGA RPBE are single points on r²SCAN's structures. The periodic images of each stage's fitted dipole are removed by this study's own model of layered dielectrics. Every functional's start, top and end were solved with a search for lower electronic states. This is one step at one site of one model, and another mechanism can be lower. The energies have no vibrations, tunnelling or temperature.", "known_errors": "Against 10 measured activation energies of H₂'s reaction with dangling bonds and of the H's loss, with zero-point terms, HSE06 was 0.35 eV off on average (16% of their size). That missed our marks, but beat predicting no change between like cases. The others' mean misses were: HISS 0.36 eV (17%), r²SCAN 0.39 eV (18%). At the Si and Ge of a channel, its barriers counted from H₂ in the gas were on average 0.33 eV too low (21%), and its energies to free an H atom 0.48 eV too high (18%). Some of the measured barriers count from H₂ dissolved in the oxide, which could move that first error by 0.1 eV (6%) either way. Those are all in Si, SiGe, SiC or SiO₂, and no other material's, passivant's or step's energy was checked. In 162 cases drawn at random, a wider search from another seed found a top over 0.1 eV lower in r²SCAN for 11, by up to 1.05 eV (65% of its barrier). In 124 cases, VASP's r²SCAN barrier on the same structures differed by 0.01 eV on average (0.9%).", "notes": ["In HSE06 and r²SCAN H263 ends on As94 alone, and not midway in a bond.", "In r²SCAN another route's end, with the products placed otherwise, lies 0.18 eV under this one's, so the barrier from there is that much higher.", "The two paths differ in whether As93–Ga102 changes, so some of the functionals' spread may come from that."], "conventions": "The reaction energy is the end's less the start's. Each is this route's own local minimum, with the reactants or the products side by side, and their lowest form can lie well under it. Atoms keep their numbers in the clean stack, but for added ones and the site's own H, which follow those, and z runs across the layers. Each near atom is given in one periodic image, so a bond may cross the cell's edge. An IAO charge is an atom's charge in our DFT code's intrinsic atomic orbitals.", "bonds_in_HSE06": {"broken": ["As93–Ga102", "As94–Ga102", "Ga102–H263"], "formed": ["As94–H263"]}, "barrier_eV": {"HSE06": 1.77, "HISS": 1.97, "r²SCAN": 1.67, "RPBE": 1.53}, "reverse_barrier_eV": {"HSE06": 0.46, "HISS": 0.51, "r²SCAN": 0.35, "RPBE": 0.37}, "reaction_energy_eV": {"HSE06": 1.32, "HISS": 1.45, "r²SCAN": 1.33, "RPBE": 1.16}, "agreement_of_the_functionals": {"spread_of_the_barrier": "0.44 eV, or 25% of HSE06's barrier", "all_give_the_reaction_energy_one_sign": true}, "paths": {"HSE06": {"distance_along_it_angstrom": [0.0, 0.59, 1.28, 1.91, 2.43, 3.23, 3.32], "uncorrected_energy_eV": [0.0, 0.14, 1.07, 1.77, 1.49, 1.32, 1.32], "lengths_angstrom": {"In81–H263": [4.57, 4.18, 3.75, 3.47, 3.27, 3.17, 3.16], "As93–Ga102": [2.59, 2.57, 2.49, 2.6, 2.75, 2.9, 2.91], "As94–Ga102": [2.46, 2.47, 2.81, 3.13, 3.35, 3.48, 3.47], "As94–H263": [3.38, 3.03, 2.43, 1.91, 1.58, 1.52, 1.52], "Ga102–H263": [1.56, 1.55, 1.52, 1.63, 1.9, 2.06, 2.09]}}, "r²SCAN": {"distance_along_it_angstrom": [0.0, 0.58, 1.21, 1.89, 2.3, 2.81, 3.21], "uncorrected_energy_eV": [0.0, 0.13, 0.95, 1.68, 1.51, 1.35, 1.33], "lengths_angstrom": {"In81–H263": [4.55, 4.17, 3.78, 3.47, 3.31, 3.2, 3.18], "As94–Ga102": [2.45, 2.46, 2.76, 3.12, 3.28, 3.45, 3.45], "As94–H263": [3.38, 3.03, 2.48, 1.93, 1.63, 1.55, 1.53], "Ga102–H263": [1.55, 1.55, 1.53, 1.62, 1.81, 1.94, 2.01]}}}, "hydrogen's_vibrations_in_r²SCAN": {"moving_atoms_with_all_others_held": ["H263"], "harmonic_modes_per_cm": {"start": [533, 615, 1937], "top": ["559i", 620, 1558], "end": [411, 523, 2028]}, "zero_point_energy_to_add_eV": {"barrier": {"H": -0.056, "D": -0.04}, "reverse_barrier": {"H": -0.049, "D": -0.034}, "reaction_energy": {"H": -0.008, "D": -0.005}}}, "rates": {"about": "Estimates as (kT/h) exp(−barrier/kT), with any zero-point term above, and with no entropy or tunnelling. They are for atoms that already lie as at that end, so the supply of a reactant isn't in them. A barrier under 0.15 eV has none, nor has a path with no top between its ends, or an end that is held or that lies over a dip. The isotope ratio is from the harmonic partition functions of the modes above. An error of 0.1 eV is a factor of 18 at 125 °C, and of 6 at 400 °C.", "forward at 125 °C": {"log10_per_second": {"HSE06": -8.8, "HISS": -11.3, "r²SCAN": -7.5, "RPBE": -5.7}, "spread_in_decades": 5.6, "rate_over_that_with_D_for_every_moving_H": 1.8}, "forward at 400 °C": {"log10_per_second": {"HSE06": 0.3, "HISS": -1.2, "r²SCAN": 1.1, "RPBE": 2.1}, "spread_in_decades": 3.3, "rate_over_that_with_D_for_every_moving_H": 1.6}, "reverse at 125 °C": {"log10_per_second": {"HSE06": 7.7, "HISS": 7.1, "r²SCAN": 9.1, "RPBE": 8.9}, "spread_in_decades": 2.0, "rate_over_that_with_D_for_every_moving_H": 1.8}, "reverse at 400 °C": {"log10_per_second": {"HSE06": 10.1, "HISS": 9.7, "r²SCAN": 10.9, "RPBE": 10.7}, "spread_in_decades": 1.2, "rate_over_that_with_D_for_every_moving_H": 1.6}}, "electrons_in_HSE06": {"gap of In₀.₅Ga₀.₅As, eV": 0.52, "start": {"iao_charges": {"H263": -0.12, "Ga102": 0.43, "In81": 0.25, "As94": -0.22}}, "top": {"iao_charges": {"H263": -0.03, "Ga102": 0.41, "In81": 0.24, "As94": -0.19}, "localised orbitals over the valence edge of In₀.₅Ga₀.₅As": [{"eV": 0.03, "spin": "both", "filling": 1.0, "largest_shares": {"As94": 0.21, "Ga102": 0.17, "H263": 0.1, "As93": 0.09}}]}, "end": {"iao_charges": {"H263": -0.01, "Ga102": 0.36, "In81": 0.24, "As94": -0.07}, "localised orbitals over the valence edge of In₀.₅Ga₀.₅As": [{"eV": -0.24, "spin": "both", "filling": 1.0, "largest_shares": {"As93": 0.19, "Ga102": 0.18, "As74": 0.04, "As79": 0.03}}]}}, "ends_in_HSE06": {"start": [{"atom": "H263", "bonds_angstrom": {"Ga102": 1.555}}, {"atom": "Ga102", "bonds_angstrom": {"H263": 1.555, "O108": 1.911, "As94": 2.46, "As93": 2.585}, "bond_angles_degrees": [103.0, 105.7, 106.0, 110.3, 112.8, 119.2]}, {"atom": "In81", "bonds_angstrom": {"As78": 2.628, "As89": 2.641, "As94": 2.65, "As73": 2.654}, "bond_angles_degrees": [103.9, 106.3, 106.8, 110.0, 112.9, 116.5]}, {"atom": "As94", "bonds_angstrom": {"Ga102": 2.46, "Ga86": 2.481, "In81": 2.65, "In97": 2.665}, "bond_angles_degrees": [97.5, 106.6, 108.2, 108.7, 112.1, 123.3]}], "end": [{"atom": "H263", "bonds_angstrom": {"As94": 1.518}}, {"atom": "Ga102", "bonds_angstrom": {"O108": 2.009}}, {"atom": "In81", "bonds_angstrom": {"As73": 2.622, "As78": 2.626, "As89": 2.632, "As94": 2.649}, "bond_angles_degrees": [102.4, 106.8, 106.9, 110.3, 114.1, 115.7]}, {"atom": "As94", "bonds_angstrom": {"H263": 1.518, "Ga86": 2.502, "In81": 2.649, "In97": 2.698}, "bond_angles_degrees": [94.6, 100.2, 103.4, 108.5, 114.0, 130.3]}]}, "near_atoms_in_HSE06_angstrom": {"start": {"H263": [-0.46, 0.94, 1.11], "Ga102": [-1.23, 0.04, 0.09], "As94": [0.27, -1.18, -1.43], "O108": [-2.25, -1.28, 1.01], "In97": [2.17, -2.27, 0.1], "O231": [1.4, -0.28, 2.91], "As93": [-2.46, 1.77, -1.39], "In81": [1.83, 0.45, -2.81], "O107": [3.37, -0.65, 0.67], "O111": [2.49, 1.85, 1.85], "Al145": [2.93, 0.18, 2.16], "Al241": [-2.06, -1.3, 2.84], "O182": [-1.5, 0.32, 3.58], "O256": [-0.5, -2.29, 3.2], "Ga86": [-1.11, -2.49, -3.02], "Al147": [0.23, 0.5, 4.03], "In99": [2.25, 3.41, 0.39], "As89": [3.52, 1.93, -1.43], "In101": [-4.0, -2.39, 0.37], "As78": [0.26, 1.86, -4.37], "As95": [-2.64, -3.76, -1.6], "Ga98": [4.83, 0.13, -0.28], "O155": [0.89, 2.13, 4.32], "O167": [-3.8, -0.57, 2.99], "Al130": [-3.36, 0.91, 4.0], "As91": [3.35, -3.82, -1.69], "As73": [3.4, -0.96, -4.43], "As80": [0.22, -4.04, -4.42]}, "top, those over 0.1 Å from the start": {"H263": [0.0, 0.0, 0.0], "Ga102": [-1.51, 0.34, 0.5], "As94": [0.4, -1.17, -1.46]}, "end, those over 0.1 Å from the start": {"H263": [-0.38, -0.34, -0.98], "Ga102": [-1.24, 0.35, 0.79], "As94": [0.52, -1.34, -1.67], "O108": [-2.27, -1.35, 1.12], "In97": [2.25, -2.33, 0.15], "As93": [-2.41, 1.86, -1.41], "In81": [1.95, 0.5, -2.94], "Al241": [-2.11, -1.38, 2.91], "Ga86": [-1.14, -2.52, -3.12], "As73": [3.48, -0.95, -4.5]}}, "run_times": ["r²SCAN relaxation in our DFT code (262 atoms): 176 s on 16 vCPUs (AMD EPYC).", "r²SCAN single point with a search for lower states in our DFT code, 4 runs (262 atoms): 114 to 515 s each on 32 vCPUs (AMD EPYC, AMD EPYC 9755, Intel Xeon).", "sketches of the reaction's routes from a model of springs: 5 s on 2 vCPUs (AMD EPYC).", "searches for saddles and their ends with a learned potential, and not DFT (262 atoms): 33 s on one shared H100.", "r²SCAN single point in our DFT code, 4 runs (262 atoms): 130 to 194 s each on 16 vCPUs (AMD EPYC 9755, Intel Xeon, Intel Xeon 6975P-C).", "r²SCAN relaxation of a reaction's end in our DFT code, 8 runs (262 atoms): 218 to 484 s each on 16 vCPUs (AMD EPYC 9755, Intel Xeon, Intel Xeon 6975P-C).", "r²SCAN elastic band in our DFT code (262 atoms): 479 s on 32 vCPUs (AMD EPYC).", "HSE06 relaxation in our DFT code (262 atoms): 330 s on 32 vCPUs (AMD EPYC).", "HSE06 single point with a search for lower states in our DFT code (262 atoms): 55 s on one H200.", "HSE06 relaxation of a reaction's end in our DFT code (262 atoms): 254 s on 32 vCPUs (AMD EPYC).", "HSE06 relaxation of a reaction's end in our DFT code (262 atoms): 20 s on one H100.", "HSE06 elastic band in our DFT code (262 atoms): 137 s on one H100.", "HSE06 single point with a search for lower states in our DFT code, 3 runs (262 atoms): 56 s each on one H100.", "HISS single point with a search for lower states in our DFT code, 2 runs (262 atoms): 1,504 to 1,518 s each on 60 vCPUs (Intel Xeon).", "HISS single point with a search for lower states in our DFT code, 2 runs (262 atoms): 74 to 76 s each on one H100.", "RPBE single point with a search for lower states in our DFT code, 4 runs (262 atoms): 92 to 235 s each on 32 vCPUs (AMD EPYC, AMD EPYC 9755).", "r²SCAN displacements of hydrogen in our DFT code, 3 runs (262 atoms): 275 to 541 s each on 16 vCPUs (AMD EPYC, AMD EPYC 9R45, Intel Xeon)."]}